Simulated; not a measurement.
{"film": "amorphous Ga–Zn oxide (Ga:Zn = 2:1)", "defect": "an oxygen vacancy", "method": "Plane-wave PAW DFT in VASP 6.6.1, with the potentials In_d, Ga_d_GW, Zn, O and H, at 450 eV, in a periodic amorphous cell of about 72 metal atoms, made self-consistent at the one k-point (¼, ¼, ¼). Each run begins with a rough one in PBEsol, which in a charged cell gives a BRMIX warning, as it starts from neutral atoms. Every run is a single point at a structure that r²SCAN relaxed in our DFT code, in a cell that a learned potential had quenched. A defect's structure is a minimum from a search about one site. It needn't be the lowest there, nor its charge the stable one. The cell has one defect for about 100 O, and a uniform background cancels any charge. Its O are matched to the perfect film's by the least movement, which also names any vacant site, and a distance from the defect is from the nearest of that site and its H. r²SCAN and LAK are meta-GGAs, and HSE06 is a screened hybrid. A quadrupole coupling, as NMR sees it, is C_Q = eQV_zz/h, where V_zz is the largest principal value in size of the electric field gradient at the nucleus, with the atoms at rest and no spin. η is that tensor's asymmetry, from 0 to 1, and near 1 the sign of C_Q means little. Q is 2.85783 for ²H, −25.58 for ¹⁷O, 772 for ¹¹⁵In, 107 for ⁷¹Ga and 122 for ⁶⁷Zn, in mb (Pyykkö, Mol. Phys. 116, 1328, 2018), the last good to 8%. The cores are frozen, so their polarisation is left out. The atoms described are any H, any hydroxyl's O, the nearest metal to any H on metal and, where electrons are trapped, the nearby metal or pair of metals whose spheres gain most s electrons in r²SCAN. Beside an H, those must also match the metals that hold the electrons in our DFT code. If that leaves no O or no metal, the most changed one is added, which is that within 4 Å whose 1s level the defect moves most, up or down. In, Ga and Zn count as bonded to O within 2.65, 2.35 and 2.5 Å, and to H within 2.45, 2.2 and 2.25, and H to O within 1.3.", "film's_making": "The film is modelled by 8 cubic, periodic and stoichiometric cells of 168 atoms, with no surface and no hydrogen of their own. A learned potential cooled each from a melt, at 10 K/ps from 1,900 to 700 K, at no pressure. r²SCAN relaxed the cells to zero pressure, though a cube keeps a shear stress of about 1 GPa, and aged them: it put a vacancy (neutral, and +2) or a proton at each O, or a hydride beside each metal atom, relaxed, undid that and relaxed again, and kept any form that was over 0.04 eV lower with no O–O or metal–metal bond. A wider search can still find lower ones. A sputtered or ALD film isn't made so, and its structure may differ.", "known_errors": "Against PySCF's r²SCAN with all electrons in 11 small molecules, the gradients at In, Ga and Zn were on average 10 to 12% too small with the usual potentials, and 2 to 4% with semicore ones, which free the next s and p shells. With either they were about 4% too small at O, and 3% too large at H. In four cells of amorphous InGaZnO₄, semicore potentials raised In's by 10%, Ga's by 9% and Zn's by 4%. No value here is corrected for that. In five defects' cells with the usual potentials, a cutoff of 600 eV or four k-points moved an element's in r²SCAN by under 1% on average. No larger cell was tried, and no second code has repeated a film.", "lab_check": "Against seven measured couplings of Zn, Ga and O in crystalline oxides and hydroxides, r²SCAN's median miss was 20%, which misses our bar of 15%, LAK's 20% and HSE06's 18%. r²SCAN's were 20 to 26% too small at three Ga, 43% at the one Zn, and up to 17% too large at three O. With semicore potentials, which we tried afterwards, its median miss was 18%. We found none at In or H, or in a film.", "series": "Quadrupole couplings: oxygen vacancies in amorphous Ga–Zn oxide (Ga:Zn = 2:1)", "cell": {"name": "cell 3, site 101", "atoms_with_no_defect": "Ga48 Zn24 O96", "side_Å": 12.69, "film's_density_g/cm³": 5.08}, "charge": "+2", "metals_about_the_vacant_site_in_the_perfect_film": "Ga3Zn", "atoms_within_4_Å_of_the_defect_or_described_below,_by_their_numbers_in_this_cell,_xyz_in_Å": "the vacant site: 0.00 0.00 0.00; Ga 31: 0.99 -0.46 -2.09; Ga 3: -0.97 1.90 -1.20; O 118: 2.12 1.34 0.48; Ga 2: 1.69 0.33 1.88; O 130: 0.37 1.26 -2.27; O 76: -2.24 0.54 -1.29; Zn 55: -0.53 -1.66 2.09; O 100: -0.44 -1.71 -2.12; O 111: -0.48 2.69 0.43; O 72: 1.36 -1.43 1.99; O 79: 2.43 -0.89 -1.08; O 123: -1.78 -2.31 0.82; Zn 52: -2.87 -0.97 -0.09; O 144: 0.57 0.93 3.15; Ga 35: 1.53 3.14 0.35; O 95: 0.95 -3.45 0.03; Ga 7: 0.34 -3.34 -1.62; O 138: -3.45 0.20 1.41; Zn 48: 3.60 0.74 -0.74; Zn 57: -0.28 2.68 2.75", "about_this_form": ["The film doesn't go back once this defect is undone, so its changes include a lasting rearrangement."], "nuclei": [{"nucleus": "¹⁷O of atom 95", "is": "the most changed O within 4 Å", "neighbours_(and_how_many_O_each_metal_has)": "Ga at 1.76 Å (4 O), Ga at 1.77 Å (4 O)", "from_the_defect_Å": 3.58, "in_the_perfect_film": "Ga at 1.80 Å (4 O), Ga at 1.81 Å (4 O), Zn at 2.01 Å (4 O)", "moved_from_there_Å": 0.27, "in_the_perfect_film_in_r²SCAN": {"C_Q_MHz": 4.59, "η": 0.64}, "C_Q_MHz": {"r²SCAN": 4.8, "LAK": 4.45, "HSE06": 4.98}, "η": {"r²SCAN": 0.86, "LAK": 0.86, "HSE06": 0.88}}, {"nucleus": "⁷¹Ga of atom 2", "is": "the most changed metal within 4 Å", "neighbours": "O at 1.78, 1.80 and 1.80 Å; nearest metal Zn at 2.99 Å", "from_the_defect_Å": 2.55, "in_the_perfect_film": "O at 1.82, 1.84, 1.86 and 1.91 Å; nearest metal Zn at 2.67 Å", "moved_from_there_Å": 0.64, "in_the_perfect_film_in_r²SCAN": {"C_Q_MHz": 23.9, "η": 0.71}, "C_Q_MHz": {"r²SCAN": 56.8, "LAK": 56.9, "HSE06": 59.5}, "η": {"r²SCAN": 0.4, "LAK": 0.39, "HSE06": 0.4}}], "other_atoms_within_4_Å": {"columns": "the atom (and its neighbours), its distance from the defect in Å, C_Q in MHz in the perfect film in r²SCAN, the same here in r²SCAN, LAK and HSE06, and η here in r²SCAN", "rows": ["Ga 31 (4 O, was 5 O) 2.36 -15.4 -17.2 -17.3 -18.1 0.81", "Ga 3 (4 O, was 5 O) 2.45 17.4 15.1 15.0 15.5 0.65", "O 118 (Ga2Zn) 2.55 5.89 -5.67 -5.46 -5.83 0.93", "O 130 (Ga2Zn2) 2.62 3.40 4.74 4.53 4.87 0.50", "O 76 (Ga2Zn) 2.64 5.86 6.29 6.00 6.41 0.30", "Zn 55 (3 O, was 4 O) 2.72 -31.7 59.7 60.4 59.8 0.08", "O 100 (Ga3) 2.76 5.34 5.14 4.89 5.23 0.51", "O 111 (Ga3Zn) 2.77 3.68 3.77 3.56 3.92 0.48", "O 72 (Ga2Zn) 2.80 5.29 7.02 6.61 7.20 0.30", "O 79 (Ga2Zn) 2.81 -4.75 -5.42 -5.22 -5.55 0.67", "O 123 (GaZn2) 3.02 5.53 5.42 5.15 5.55 0.39", "Zn 52 (4 O) 3.03 23.6 19.7 20.0 19.9 0.33", "O 144 (Ga2Zn) 3.34 -4.73 5.26 5.05 5.38 0.82", "Ga 35 (5 O) 3.51 -11.0 14.0 14.0 14.3 0.55", "Ga 7 (4 O) 3.72 10.7 -19.1 -19.0 -20.0 0.84", "O 138 (Ga2Zn) 3.73 5.33 5.37 4.92 5.60 0.16", "Zn 48 (5 O) 3.75 23.4 -23.8 -24.3 -24.6 0.91", "Zn 57 (6 O) 3.85 12.0 14.9 15.2 15.2 0.98"]}, "run_times": ["r²SCAN ground state, with core levels and field gradients, in VASP, 2 runs (167 to 168 atoms): 590 to 660 s each on 16 vCPUs (AMD EPYC, Intel Xeon).", "LAK ground state, with core levels and field gradients, in VASP (167 atoms): 630 s on 16 vCPUs (AMD EPYC).", "HSE06 ground state, with core levels and field gradients, in VASP (167 atoms): 3,378 s on 16 vCPUs (AMD EPYC)."]}